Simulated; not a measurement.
{"formula": "MgZnSe2", "space_group": "Pmn2_1", "property": "point defect", "of": {"defect": "Zn vacancy"}, "method": {"name": "HSE06 supercell at one k-point, with the atoms held where r²SCAN+rVV10 left them after a search in PBEsol, and corrected for its size", "program": "VASP 6.6.1, with our DFT code for the band gap and the permittivities, and pydefect 0.10.1 for the correction", "known_error": "This sort of defect wasn't checked systematically, but donors' levels deeper than 0.1 eV were 0.3 eV from measured ones on average, and anion vacancies' 0.5 eV; it binds localised holes less deeply than our study in r²SCAN, by up to 2 eV in the widest gaps."}, "notes": ["Charges from +4 to −2 were calculated, in a supercell of 48 atoms whose images lie 9.8 Å apart. There, at one mean-value k-point, away from Γ, VASP relaxed 48 defect structures with PBEsol, and then, with r²SCAN+rVV10, the best at each charge that the defect held. A relaxation stops, often at its first step in the second functional, once it is predicted to gain under 4 meV more in the first or 8 meV in the second, and that gain is counted. One that runs out of steps may have up to 50 meV left. The size correction (after Kumagai and Oba) uses a static permittivity of 7.6 to 8.2 by axis.", "VASP then ran HSE06 on six of the defect's structures and on the perfect cell, with the atoms held. Those are the states that were stable in r²SCAN or might become so, and the hybrid hasn't tested any other charge. The valence-band top is the perfect cell's highest level, moved by r²SCAN's step from its k-point to the true top, and the gap of 3.0 eV is HSE06's by our DFT code.", "At a charge of 0 or above, the vacancy's holes can bond the anions around it in many ways. So further starting structures brought those anions together, or moved one towards the empty site. The most promising new structures, if any, were also relaxed in r²SCAN+rVV10, and count where it finds them clearly lower. A still lower one isn't ruled out.", "The remaining notes are on the crystal's structure and ground state.", "The gap in r²SCAN+rVV10 is typically 20 to 30% too narrow, by our tests."], "caution": "Some of these results are doubtful; see the notes after them.", "values": {"host_band_gap_eV": 3.01, "stable_charges": [2, 0, -1, -2], "further_charges_may_be_stable": true, "transition_levels": [{"charges": "+2/0", "above_valence_band_eV": 0.73, "below_conduction_band_eV": 2.27}, {"charges": "0/-1", "above_valence_band_eV": 0.97, "below_conduction_band_eV": 2.04}, {"charges": "-1/-2", "above_valence_band_eV": 1.12, "below_conduction_band_eV": 1.89}]}, "structure": {"cell": {"a": 4.079, "b": 7.131, "c": 6.657}, "sites": [["Mg", "2a", 0, 0.0864, 0], ["Zn", "2a", 0, 0.4209, 0.499], ["Se", "2a", 0, 0.0958, 0.6168], ["Se", "2a", 0, 0.4262, 0.129]], "relaxed_in": "r²SCAN+rVV10", "starting_structure": "a calculated one from the Alexandria database"}, "ground_state": {"method": "r²SCAN+rVV10", "program": "our DFT code", "energy_above_hull_meV_per_atom": 27, "magnetic_order": "none"}, "notes_on_the_results": {"notes": ["As the Fermi level rises through the gap, the defect's charge goes from +2 to 0, then −1, then −2. (+2/0) lies 0.73 eV above the valence-band top and 2.27 eV below the conduction-band bottom. It takes more than one electron at once, and there the charge +1 lies at most 0.73 eV higher (which is what a free hole adds to the charge of 0), so the size of any negative U isn't known. (0/−1) lies 0.97 eV above the valence-band top and 2.04 eV below the conduction-band bottom. (−1/−2) lies 1.12 eV above the valence-band top and 1.89 eV below the conduction-band bottom.", "Counting from the valence-band top, the study from r²SCAN+rVV10's energies, in the same gap, has (+2/−1) unsettled at 0.53 eV; (−1/−2) at 1.55 eV. That study's energy at a charge of −1 isn't plain r²SCAN's, whose self-interaction tends to spread a carrier. The trapped hole's energy is taken from its orbital, as calculated in the same structure without that carrier.", "At a charge of −2, its 4 nearest Se (at first 2.46 Å away) move about 0.05 Å inwards. At a charge of −1, with one unpaired electron and 68% of the atoms' spin on one Se, its 4 nearest Se (at first 2.46 Å away) move by up to 0.2 Å outwards and 0.1 Å inwards. At a charge of 0, one Se atom nearby moves 1.0 Å towards the site, and then has 1 Se at 2.43 Å, 1 Zn at 2.52 Å and 1 Mg at 2.66 Å, while one other Se atom moves 0.6 Å. At a charge of +2, one Se atom nearby moves 3.1 Å, into the empty site, and then has 3 Se at 2.56 Å.", "With self-interaction taken out, the study in r²SCAN traps a hole 1.55 eV from the valence-band top, at a charge of −1. Methods can differ by half an eV or more on such a carrier, even on one structure.", "At a charge of +2 it has in effect become Se on Zn's site beside a vacancy of Se. No barrier to that change was calculated, so a plain vacancy may persist, with other levels. Only the nearest neighbours are listed, so longer bonds may be left out.", "The charge −1 is stable by only 0.08 eV, which is within this method's error, so it may not be stable at all. HSE06 often makes so wide a gap too narrow, by a few tenths of an eV or, in the widest, by over 2 eV, so levels may lie further from one edge or both than is given, and one just inside the true gap may be missed.", "Another form of this crystal is 3 meV per atom lower, so this one may be unstable to a distortion that this supercell can't hold."]}, "run_times": {"this_property": ["Our DFT code, r²SCAN single point, 2 runs (8 atoms): 9 s (54 k-points) and 15 s (192 k-points) on 4 vCPUs (AMD EPYC).", "Our DFT code, r²SCAN single point with band energies, 3 runs (8 atoms): from 8 s (54 k-points, bands at 4 k-points) to 15 s (108 k-points, bands at 4 k-points) on 4 vCPUs (AMD EPYC), summing to 37 s.", "Our DFT code, HSE06 single point (8 atoms, 54 k-points): 28 s on 16 vCPUs (AMD EPYC).", "Our DFT code, r²SCAN DFPT Γ-point phonons, permittivity and Born charges with their ground state (8 atoms, 90 k-points, further k-points of its own for the field's response): 63 s on 16 vCPUs (AMD EPYC).", "pydefect, finite-size charge corrections, 58 runs: 2 to 5 s each on 4 vCPUs (AMD EPYC), summing to 2.6 min.", "Its runs, timed or not, include those on the perfect crystal, and the semilocal search for the defect's structures."]}}